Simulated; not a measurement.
{"formula": "BaAg2VS4", "space_group": "I222", "property": "magnetic moments under pressure", "method": {"name": "r²SCAN, from cells of slightly less and more volume with the shape and atoms relaxed, at 0 K", "program": "dft", "known_error": "In our tests of r²SCAN on three strongly magnetic metals, the net moment's fall with pressure was within 12% of the measured one in two of them, but three times too small in YFe₂, and in 29 crystals whose d ln m/d ln V was 1 or more, another meta-GGA found no magnetic order in half, and typically differed by a factor of two in the rest."}, "notes": ["The remaining notes are on the crystal's structure and ground state.", "Without a U, r²SCAN can turn an insulating sulfide or selenide with moments into a metal, as r²SCAN did GaV₄S₈ in our tests, though most such metals had no gap in HSE06 either.", "r²SCAN can give a metal moments that are too large, or that the real one lacks, and can choose the wrong order."], "caution": "The crystal's structure or ground state is in some doubt; see the notes after the results.", "values": {"log_moment_slope_with_log_volume": -0.58, "hydrostatic_bulk_modulus_GPa": 39.0}, "structure": {"cell": {"a": 6.6, "b": 7.079, "c": 8.091}, "sites": [["Ag", "4i", 0, 0, 0.3161], ["Ba", "2b", 0.5, 0, 0], ["V", "2d", 0, 0.5, 0], ["S", "8k", 0.1855, 0.3121, 0.8397]], "relaxed_in": "r²SCAN", "starting_structure": "a calculated one from the Alexandria database"}, "ground_state": {"method": "r²SCAN", "program": "dft", "energy_above_hull_meV_per_atom": 26, "magnetic_order": "ferromagnetic", "kind_of_order_is_decided_in_this_method": false}, "notes_on_the_results": {"notes": ["With 2% less and more volume (steps of 0.02 in ln V), and the shape and atoms relaxed, in the same magnetic order, the pressure changes by +0.85 and −0.71 GPa, which is a bulk modulus of 39.0 GPa. Each 1% of volume changes a by 0.10%, b by 0.47% and c by 0.43%.", "The integral of the spin density's size, which is 0.19 μB per atom, changes by +1.00% when squeezed and by −1.33% when stretched, so d ln m/d ln V is −0.58. The net moment doesn't change.", "The remaining notes are on the crystal's structure and ground state.", "The magnetic order is undecided, since the lowest states are too close to rank with confidence."]}, "run_times": {"this_property": ["r²SCAN relaxation in a fixed cell, 8 runs (8 atoms, 500 k-points, spin-polarised): from 30 s (2 steps) to 56 s (3 steps) on 16 vCPUs (AMD EPYC), summing to 6.3 min."]}}